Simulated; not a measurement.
{"formula": "C19H14FeNO3Re", "space_group": "P-1", "property": "electric field gradients and quadrupole couplings", "method": {"name": "r²SCAN+rVV10", "program": "dft", "known_error": "In our tests on 74 crystals, 83 quadrupole couplings of various elements lay typically 10% from the measured ones, and within 25% four times in five, though small ones can be far off."}, "notes": ["The gradients are for atoms at rest. Vzz is the tensor's principal value of largest size. A coupling is the size of eQVzz/h, for the isotope's tabulated quadrupole moment Q (Stone, IAEA, INDC(NDS)-0833, 2021). A site's number counts its element's sites in the structure's order. The gradients are calculated with harder PAW data than usual, which can change the gradients at elements other than Re by about a tenth.", "Spin–orbit coupling is left out, which can move the gradients at and beside Re. In our tests it moved some heavy elements' by next to nothing, and Bi's in Bi₂Se₃ by over half.", "Our tests had no ²H, and no ¹⁴N in a molecule. Where water or a CH₃, NH₃ or NH₄ group turns, a measured coupling is an average, and can be far smaller."], "caution": "Some of these results are doubtful; see the notes after them.", "structure": {"cell": {"a": 7.686, "b": 9.836, "c": 11.281, "alpha": 98.7, "beta": 104.98, "gamma": 98.35}, "sites": [["N", "2i", 0.2043, 0.4172, 0.4961], ["H", "2i", 0.0283, 0.7009, 0.4789], ["H", "2i", 0.0855, 0.7727, 0.9823], ["H", "2i", 0.1093, 0.3513, 0.7235], ["H", "2i", 0.1639, 0.3691, 0.2343], ["H", "2i", 0.1607, 0.5752, 0.1114], ["H", "2i", 0.2228, 0.6035, 0.3622], ["H", "2i", 0.2968, 0.8593, 0.6728], ["H", "2i", 0.3508, 0.5048, 0.9334], ["H", "2i", 0.3648, 0.9164, 0.9232], ["H", "2i", 0.3388, 0.1118, 0.7052], ["H", "2i", 0.3947, 0.3264, 0.1292], ["H", "2i", 0.4365, 0.7488, 0.0704], ["H", "2i", 0.4724, 0.1997, 0.5263], ["H", "2i", 0.4757, 0.3795, 0.3839], ["Re", "2i", 0.0133, 0.0626, 0.2241], ["Fe", "2i", 0.4807, 0.3968, 0.7357], ["C", "2i", 0.0343, 0.7266, 0.6739], ["C", "2i", 0.0358, 0.3005, 0.2248], ["C", "2i", 0.0495, 0.332, 0.4582], ["C", "2i", 0.0957, 0.7742, 0.889], ["C", "2i", 0.0984, 0.1224, 0.8651], ["C", "2i", 0.1128, 0.9929, 0.3712], ["C", "2i", 0.208, 0.8211, 0.7255], ["C", "2i", 0.2269, 0.048, 0.1716], ["C", "2i", 0.2247, 0.4308, 0.7276], ["C", "2i", 0.2444, 0.8494, 0.8576], ["C", "2i", 0.2713, 0.6476, 0.1823], ["C", "2i", 0.2805, 0.4705, 0.6232], ["C", "2i", 0.3019, 0.6639, 0.3147], ["C", "2i", 0.3529, 0.5124, 0.8392], ["C", "2i", 0.4169, 0.7395, 0.1605], ["C", "2i", 0.4458, 0.5754, 0.6725], ["C", "2i", 0.4648, 0.7669, 0.374], ["C", "2i", 0.464, 0.1865, 0.7208], ["C", "2i", 0.4887, 0.6014, 0.8055], ["O", "2i", 0.1731, 0.2325, 0.9236], ["O", "2i", 0.1715, 0.9554, 0.4632], ["O", "2i", 0.3553, 0.0465, 0.136]], "relaxed_in": "r²SCAN+rVV10", "starting_structure": "a measured one from the Crystallography Open Database"}, "values": {"sites": {"N": {"Vzz_1e21_V_per_m2": -9.64, "asymmetry": 0.29, "isotope": "14N", "quadrupole_coupling_size_MHz": 4.77, "highest_NQR_line_MHz": 3.92}, "H1": {"Vzz_1e21_V_per_m2": 2.56, "asymmetry": 0.08, "isotope": "2H", "quadrupole_coupling_size_MHz": 0.177, "highest_NQR_line_MHz": 0.136}, "H2": {"Vzz_1e21_V_per_m2": 2.87, "asymmetry": 0.05, "isotope": "2H", "quadrupole_coupling_size_MHz": 0.198, "highest_NQR_line_MHz": 0.151}, "H3": {"Vzz_1e21_V_per_m2": 2.9, "asymmetry": 0.07, "isotope": "2H", "quadrupole_coupling_size_MHz": 0.2, "highest_NQR_line_MHz": 0.154}, "H4": {"Vzz_1e21_V_per_m2": 2.79, "asymmetry": 0.04, "isotope": "2H", "quadrupole_coupling_size_MHz": 0.193, "highest_NQR_line_MHz": 0.146}, "H5": {"Vzz_1e21_V_per_m2": 2.89, "asymmetry": 0.06, "isotope": "2H", "quadrupole_coupling_size_MHz": 0.2, "highest_NQR_line_MHz": 0.153}, "H6": {"Vzz_1e21_V_per_m2": 2.8, "asymmetry": 0.07, "isotope": "2H", "quadrupole_coupling_size_MHz": 0.193, "highest_NQR_line_MHz": 0.148}, "H7": {"Vzz_1e21_V_per_m2": 2.86, "asymmetry": 0.06, "isotope": "2H", "quadrupole_coupling_size_MHz": 0.197, "highest_NQR_line_MHz": 0.151}, "H8": {"Vzz_1e21_V_per_m2": 2.85, "asymmetry": 0.05, "isotope": "2H", "quadrupole_coupling_size_MHz": 0.197, "highest_NQR_line_MHz": 0.15}, "H9": {"Vzz_1e21_V_per_m2": 2.88, "asymmetry": 0.03, "isotope": "2H", "quadrupole_coupling_size_MHz": 0.199, "highest_NQR_line_MHz": 0.151}, "H10": {"Vzz_1e21_V_per_m2": 2.86, "asymmetry": 0.05, "isotope": "2H", "quadrupole_coupling_size_MHz": 0.198, "highest_NQR_line_MHz": 0.151}, "H11": {"Vzz_1e21_V_per_m2": 2.86, "asymmetry": 0.06, "isotope": "2H", "quadrupole_coupling_size_MHz": 0.197, "highest_NQR_line_MHz": 0.151}, "H12": {"Vzz_1e21_V_per_m2": 2.89, "asymmetry": 0.06, "isotope": "2H", "quadrupole_coupling_size_MHz": 0.2, "highest_NQR_line_MHz": 0.153}, "H13": {"Vzz_1e21_V_per_m2": 2.89, "asymmetry": 0.06, "isotope": "2H", "quadrupole_coupling_size_MHz": 0.2, "highest_NQR_line_MHz": 0.153}, "H14": {"Vzz_1e21_V_per_m2": 2.81, "asymmetry": 0.07, "isotope": "2H", "quadrupole_coupling_size_MHz": 0.194, "highest_NQR_line_MHz": 0.149}, "Re": {"Vzz_1e21_V_per_m2": 10.5, "asymmetry": 0.35, "Vzz_axis": "at 43° to its shortest bond (to C)", "isotope": "187Re", "quadrupole_coupling_size_MHz": 490, "highest_NQR_line_MHz": 144}, "Fe": {"Vzz_1e21_V_per_m2": 11.8, "asymmetry": 0.11}, "C1": {"Vzz_1e21_V_per_m2": 3.27, "asymmetry": 0.2}, "C2": {"Vzz_1e21_V_per_m2": 3.19, "asymmetry": 0.37}, "C3": {"Vzz_1e21_V_per_m2": 3.37, "asymmetry": 0.14}, "C4": {"Vzz_1e21_V_per_m2": 3.05, "asymmetry": 0.36}, "C5": {"Vzz_1e21_V_per_m2": -7.02, "asymmetry": 0.09}, "C6": {"Vzz_1e21_V_per_m2": -7.12, "asymmetry": 0.07}, "C7": {"Vzz_1e21_V_per_m2": 2.89, "asymmetry": 0.34}, "C8": {"Vzz_1e21_V_per_m2": -7.07, "asymmetry": 0.07}, "C9": {"Vzz_1e21_V_per_m2": 2.13, "asymmetry": 0.33}, "C10": {"Vzz_1e21_V_per_m2": 3.66, "asymmetry": 0.3}, "C11": {"Vzz_1e21_V_per_m2": 2.23, "asymmetry": 0.2}, "C12": {"Vzz_1e21_V_per_m2": -1.6, "asymmetry": 1.0}, "C13": {"Vzz_1e21_V_per_m2": 2.51, "asymmetry": 0.38}, "C14": {"Vzz_1e21_V_per_m2": 2.52, "asymmetry": 0.26}, "C15": {"Vzz_1e21_V_per_m2": 2.26, "asymmetry": 0.31}, "C16": {"Vzz_1e21_V_per_m2": 2.34, "asymmetry": 0.35}, "C17": {"Vzz_1e21_V_per_m2": 2.54, "asymmetry": 0.22}, "C18": {"Vzz_1e21_V_per_m2": 2.47, "asymmetry": 0.31}, "C19": {"Vzz_1e21_V_per_m2": 2.49, "asymmetry": 0.31}, "O1": {"Vzz_1e21_V_per_m2": -1.38, "asymmetry": 0.16, "isotope": "17O", "quadrupole_coupling_size_MHz": 0.857, "highest_NQR_line_MHz": 0.256}, "O2": {"Vzz_1e21_V_per_m2": -1.12, "asymmetry": 0.13, "isotope": "17O", "quadrupole_coupling_size_MHz": 0.693, "highest_NQR_line_MHz": 0.207}, "O3": {"Vzz_1e21_V_per_m2": -1.25, "asymmetry": 0.24, "isotope": "17O", "quadrupole_coupling_size_MHz": 0.774, "highest_NQR_line_MHz": 0.23}}}, "ground_state": {"method": "r²SCAN+rVV10", "program": "dft", "energy_above_hull_meV_per_atom": 256, "magnetic_order": "none"}, "notes_on_the_results": {"notes": ["By Löwdin's projections, Re's d orbitals hold 5.88 electrons, and dxy + dx²−y² − (dxz + dyz)/2 − dz² is +0.28, with z along the axis of Vzz. These counts move charge from anions to cations, so they compare only between sites with like neighbours, and to about 0.03 electron. A positive imbalance makes Vzz more positive, but uneven p orbitals, which aren't counted, often outweigh it.", "Where the asymmetry is near 1, Vzz's sign and axis say little.", "The remaining notes are on the crystal's structure and ground state.", "In our tests on crystals of molecules, so narrow a gap in r²SCAN+rVV10 was typically 40 to 50% narrower than HSE06's."]}, "run_times": {"this_property": ["r²SCAN+rVV10 single point with electric field gradients (78 atoms, 60 k-points, 800 eV cutoff): 5.5 min on 16 vCPUs (Intel Xeon).", "r²SCAN+rVV10 single point (78 atoms, 60 k-points): 41 s on 16 vCPUs (AMD EPYC).", "Together these used 99 vCPU-minutes."]}}